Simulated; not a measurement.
{"series": "Permittivity and gap: perovskite AAlO₃, stress-free", "what_changes": "A", "about": "These values are gathered from the members' own records, and the series may have further members that aren't given here. A pair of members is compared in the methods that have both. The methods disagree on it if two put it in opposite orders, each by more than any stated margin, and it's otherwise too close to tell if one is within that margin. Signs are counted likewise. A percentage is null where the mean size is within the margin. Agreement between methods doesn't show that they're right.", "quantities": [{"quantity": "1000 over the mean static permittivity", "methods_and_checks": ["DFT in VASP at 0 K, in small ordered cells, from structures that the learned potential PET-MAD proposed. Each functional has its own relaxations. A ferroelectric cell's permittivity is that of one frozen domain. So a dopant or strain that makes it more polar can lower it here, and yet raise it at room temperature, by bringing the Curie point nearer. No such permittivity has a check against measurements. Of the checks against measurements that bear on such cells, r²SCAN+rVV10 passed 2 and missed none, as the members' records say."], "members": [{"member": "Bi", "note": "By formal charges, its ions' shifts give a polarisation in µC/cm² of 53.8 in r²SCAN+rVV10, 50.2 in PBEsol and 48.3 in the LDA. Its own record lists a doubt.", "r²SCAN+rVV10": 18.6, "PBEsol": 18.6, "LDA": 18.3}, {"member": "Dy", "r²SCAN+rVV10": 60.5, "PBEsol": 59.9, "LDA": 63.4}, {"member": "Gd", "r²SCAN+rVV10": 56.9, "PBEsol": 57.1, "LDA": 60.0}, {"member": "La", "note": "Its own record lists a doubt.", "r²SCAN+rVV10": 38.1, "PBEsol": 37.4, "LDA": 39.5}, {"member": "Nd", "note": "Its own record lists a doubt.", "r²SCAN+rVV10": 43.6, "PBEsol": 45.2, "LDA": 44.2}, {"member": "Pr", "r²SCAN+rVV10": 43.1, "PBEsol": 41.3, "LDA": 44.1}, {"member": "Sm", "r²SCAN+rVV10": 50.7, "PBEsol": 52.3, "LDA": 54.2}, {"member": "Y", "r²SCAN+rVV10": 60.0, "PBEsol": 58.8, "LDA": 62.1}], "agreement": {"margin": 0.6, "all methods": {"on_each_member's_sign": {"agree": 8, "disagree": 0}, "on_each_pair's_order": {"agree": 26, "disagree": 0, "too_close_to_tell": 2}}, "PBEsol against r²SCAN+rVV10": {"on_each_member's_sign": {"agree": 8, "disagree": 0}, "on_each_pair's_order": {"agree": 26, "disagree": 0, "too_close_to_tell": 2}, "mean_difference": -0.113, "mean_absolute_difference_as_percent_of_the_mean_size": 2.1, "mean_absolute_difference_in_changes_between_members_as_percent_of_their_mean_size": 9.1}, "LDA against r²SCAN+rVV10": {"on_each_member's_sign": {"agree": 8, "disagree": 0}, "on_each_pair's_order": {"agree": 26, "disagree": 0, "too_close_to_tell": 2}, "mean_difference": 1.79, "mean_absolute_difference_as_percent_of_the_mean_size": 4.0, "mean_absolute_difference_in_changes_between_members_as_percent_of_their_mean_size": 10.1}}}, {"quantity": "the permittivity between fields of ±1 MV/cm along the most polarisable axis", "methods_and_checks": ["DFT in VASP at 0 K, in small ordered cells, from structures that the learned potential PET-MAD proposed. Each functional has its own relaxations. For such cells it has no check against measurements."], "members": [{"member": "Bi", "note": "Its own record lists a doubt.", "r²SCAN+rVV10": 54.7, "PBEsol": 54.5, "LDA": 55.5}, {"member": "Dy", "r²SCAN+rVV10": 16.8, "PBEsol": 16.9, "LDA": 16.0}, {"member": "Gd", "r²SCAN+rVV10": 18.0, "PBEsol": 17.9, "LDA": 17.0}, {"member": "La", "note": "Its own record lists a doubt.", "r²SCAN+rVV10": 26.4, "PBEsol": 27.0, "LDA": 25.6}, {"member": "Nd", "note": "Its own record lists a doubt.", "r²SCAN+rVV10": 23.0, "PBEsol": 23.0, "LDA": 22.6}, {"member": "Pr", "r²SCAN+rVV10": 23.2, "PBEsol": 24.4, "LDA": 22.7}, {"member": "Sm", "r²SCAN+rVV10": 20.4, "PBEsol": 19.6, "LDA": 18.9}, {"member": "Y", "r²SCAN+rVV10": 16.8, "PBEsol": 17.1, "LDA": 16.3}], "agreement": {"margin": 1.6, "all methods": {"on_each_member's_sign": {"agree": 8, "disagree": 0}, "on_each_pair's_order": {"agree": 24, "disagree": 0, "too_close_to_tell": 4}}, "PBEsol against r²SCAN+rVV10": {"on_each_member's_sign": {"agree": 8, "disagree": 0}, "on_each_pair's_order": {"agree": 24, "disagree": 0, "too_close_to_tell": 4}, "mean_difference": 0.137, "mean_absolute_difference_as_percent_of_the_mean_size": 1.7, "mean_absolute_difference_in_changes_between_members_as_percent_of_their_mean_size": 5.8}, "LDA against r²SCAN+rVV10": {"on_each_member's_sign": {"agree": 8, "disagree": 0}, "on_each_pair's_order": {"agree": 24, "disagree": 0, "too_close_to_tell": 4}, "mean_difference": -0.587, "mean_absolute_difference_as_percent_of_the_mean_size": 3.2, "mean_absolute_difference_in_changes_between_members_as_percent_of_their_mean_size": 6.1}}}, {"quantity": "the gap, in eV", "methods_and_checks": ["DFT in VASP at 0 K, in small ordered cells, from structures that the learned potential PET-MAD proposed. Each functional has its own relaxations, but for the hybrids and any G₀W₀, which are on the r²SCAN+rVV10 structures. Of the checks against measurements that bear on such cells, HSE06 passed 1 and missed none, as the members' records say."], "members": [{"member": "Bi", "note": "Its own record lists a doubt.", "r²SCAN+rVV10": 3.38, "PBEsol": 2.83, "LDA": 2.85, "HSE06": 4.03, "dielectric-dependent hybrid": 4.12}, {"member": "Dy", "r²SCAN+rVV10": 6.39, "PBEsol": 5.79, "LDA": 5.8, "HSE06": 7.43, "dielectric-dependent hybrid": 8.09}, {"member": "Gd", "r²SCAN+rVV10": 5.87, "PBEsol": 5.39, "LDA": 5.36, "HSE06": 6.86, "dielectric-dependent hybrid": 7.46}, {"member": "La", "note": "Its own record lists a doubt.", "r²SCAN+rVV10": 4.19, "PBEsol": 3.73, "LDA": 3.73, "HSE06": 5.15, "dielectric-dependent hybrid": 5.53}, {"member": "Nd", "note": "Its own record lists a doubt.", "r²SCAN+rVV10": 4.69, "PBEsol": 3.81, "LDA": 4.26, "HSE06": 5.61, "dielectric-dependent hybrid": 6.07}, {"member": "Pr", "r²SCAN+rVV10": 4.43, "PBEsol": 4.07, "LDA": 4.03, "HSE06": 5.31, "dielectric-dependent hybrid": 5.75}, {"member": "Sm", "r²SCAN+rVV10": 4.99, "PBEsol": 4.73, "LDA": 4.63, "HSE06": 5.98, "dielectric-dependent hybrid": 6.5}, {"member": "Y", "r²SCAN+rVV10": 6.24, "PBEsol": 5.65, "LDA": 5.67, "HSE06": 7.38, "dielectric-dependent hybrid": 8.03}], "agreement": {"margin": 0.02, "all methods": {"on_each_member's_sign": {"agree": 8, "disagree": 0}, "on_each_pair's_order": {"agree": 27, "disagree": 1}}, "PBEsol against r²SCAN+rVV10": {"on_each_member's_sign": {"agree": 8, "disagree": 0}, "on_each_pair's_order": {"agree": 27, "disagree": 1}, "mean_difference": -0.522, "mean_absolute_difference_as_percent_of_the_mean_size": 10.4, "mean_absolute_difference_in_changes_between_members_as_percent_of_their_mean_size": 16.7}, "LDA against r²SCAN+rVV10": {"on_each_member's_sign": {"agree": 8, "disagree": 0}, "on_each_pair's_order": {"agree": 28, "disagree": 0}, "mean_difference": -0.481, "mean_absolute_difference_as_percent_of_the_mean_size": 9.6, "mean_absolute_difference_in_changes_between_members_as_percent_of_their_mean_size": 7.8}, "HSE06 against r²SCAN+rVV10": {"on_each_member's_sign": {"agree": 8, "disagree": 0}, "on_each_pair's_order": {"agree": 28, "disagree": 0}, "mean_difference": 0.946, "mean_absolute_difference_as_percent_of_the_mean_size": 18.8, "mean_absolute_difference_in_changes_between_members_as_percent_of_their_mean_size": 12.4}, "dielectric-dependent hybrid against r²SCAN+rVV10": {"on_each_member's_sign": {"agree": 8, "disagree": 0}, "on_each_pair's_order": {"agree": 28, "disagree": 0}, "mean_difference": 1.42, "mean_absolute_difference_as_percent_of_the_mean_size": 28.3, "mean_absolute_difference_in_changes_between_members_as_percent_of_their_mean_size": 28.2}}}]}